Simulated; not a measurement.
{"material": "amorphous SiO₂/largely crystalline HfO₂ with an oxide layer of 75% Al and 25% P", "family": "dipole layers between amorphous silica and largely crystalline hafnia", "design": {"dopant": "Al", "codopant": "P", "share": 25}, "added_cations_1e14_per_cm2": {"Al": 5.44, "P": 1.81}, "method": "Learned potentials made this structure. NEP89 quenched the two films, and PET-MAD relaxed them, and then, with every mass set to 25 u, melted the middle of the stack at 5000 K, held it at 3200 K for 4.5 ps, cooled it to 1400 K in 9 ps and then to 100 K, and relaxed it. r²SCAN at 500 eV (PAW, Γ point, dipole correction) then relaxed it for up to 12 steps, towards 0.12 eV/Å. Atoms tagged 0 stayed where the potentials put them, and those tagged 2 moved as one body. The undoped stacks' and crystalline oxides' values were calculated beforehand in the DFT code, with the same PAW files. A threshold shift is the vacuum step of a blank, which is the same stack with a layer of HfO₂, less this stack's. In trials with P alone, no chain of bonds joined the silica to the hafnia in 3 of 16 cells. The shift of such a cell is that of two separate faces with the oxide between them, and not of a bonded gate stack.", "check_against_measurements": "This method missed its check: for six elements, differences between mean shifts were 0.32 V off, where 0.25 was allowed and predicting no change gives 0.44. That supports a large change's direction, and not its size. The other quantities are unchecked. Measured with Al alone, in other stacks: +40 mV for each 10¹⁴/cm² (Suarez-Segovia et al., IEEE Electron Device Letters), and +0.12 V for 0.56 nm of its oxide (Zheng et al., IEEE Transactions on Electron Devices, 2022). No measured shift was compared for P.", "limits": "There is no silicon channel, gate metal or fixed charge, and the layer was put at the interface by hand. The potentials have no explicit long-range electrostatics. PET-MAD's energies favour large dipoles more than r²SCAN's do, so it probably exaggerates differences between layers. The slab's free faces can set its gap. The melt's height is fixed by an assumed volume for each oxide, which the added thickness mostly repeats.", "note": "This is one small glass. Its step scatters from glass to glass by 0.6 to 1.2 V, depending on the layer, so only the mean of many is a prediction. A state's shares are as the DFT code divides it among the atoms, and another division would give other shares.", "zero_of_the_shifts": "The blank only adds HfO₂ to HfO₂, which should shift nothing, yet its vacuum step lies 0.26 ± 0.05 V from that of the stack with no layer, for an unknown cause. So the zero of these shifts is unsure by about that much, and those from the blank were mostly more negative than the measured ones.", "threshold_shift_of_all_cells_V": {"mean": 0.041, "standard_error": 0.094, "cells": 127, "mean_from_the_stack_with_no_layer": 0.302}, "r2SCAN": {"vacuum_step_hafnia_less_silica_eV": -2.403, "slab_gap_eV": 3.914, "highest_filled_state_shares": {"O": 0.95, "Si": 0.03, "Hf": 0.0, "Al": 0.01, "P": 0.0}, "lowest_empty_state_shares": {"O": 0.39, "Si": 0.0, "Hf": 0.6, "Al": 0.0, "P": 0.0}, "threshold_shift_V": 1.051, "largest_force_left_eV_per_angstrom": 0.117, "dopants": {"Al": {"effective_coordination_number": 4.17, "oxygen_bond_angstrom": 1.779, "share_of_its_oxygens_on_Si": 0.54, "share_of_its_oxygens_on_Hf": 0.46}, "P": {"effective_coordination_number": 3.93, "oxygen_bond_angstrom": 1.54, "share_of_its_oxygens_on_Si": 0.0, "share_of_its_oxygens_on_Hf": 0.88}}, "Si_O_Si_bridges": 40, "oxygens_on_one_Si": 16, "O_O_bonds": 0}, "structure_from_the_learned_potentials": {"cell_angstrom": [10.5, 10.5, 28.0], "elements": "O O O O Si O O Si O Si O Si O O O O O Si Si O O Si Si Si O Si O O O Si O O O Si Si O O O Si O Si O O Si O Si O O Si O O O O O Si O O O O O O Si O Si Si O O O Si O O Si O O Hf O O O O O Hf O Hf Hf O O O Hf Hf O Hf Hf O O Hf Hf O O O O O O O O O Hf O O Hf Hf O O O O O O O Hf O O O Hf Hf Hf O Hf Hf O O O Hf O O O Hf O O O Hf O Hf O Hf O O Al O Al O Al O O O O O P Al O Al O O O P Al O O", "tags": "1110101011001110101010100111111101010000011100000000000110011100111100011122121222121121222221111111221212212122121121211121112222122112211121221111111111111111111111", "positions_angstrom": [[2.815, 6.332, 11.454], [7.835, 8.307, 9.524], [10.386, 2.018, 12.767], [5.884, 2.443, 5.339], [1.068, 1.701, 13.824], [0.564, 1.267, 5.254], [7.458, 1.431, 11.975], [8.22, 1.629, 8.139], [8.979, 6.051, 9.129], [3.75, 5.447, 10.435], [4.979, 0.571, 7.105], [3.121, 4.092, 7.522], [7.623, 8.966, 12.111], [0.656, 9.404, 9.287], [0.998, 6.791, 9.366], [8.508, 2.124, 5.1], [9.37, 10.206, 10.787], [9.2, 8.319, 5.717], [1.577, 8.202, 8.828], [8.0, 7.351, 5.111], [5.325, 0.54, 9.805], [5.835, 0.018, 8.358], [8.617, 8.74, 10.896], [1.862, 1.843, 8.617], [3.276, 1.653, 5.471], [4.482, 7.787, 8.882], [8.382, 2.12, 9.642], [3.223, 4.866, 8.982], [0.058, 5.055, 11.127], [2.895, 6.524, 13.072], [8.012, 3.874, 11.527], [2.192, 5.266, 13.89], [7.012, 6.582, 7.388], [10.192, 6.33, 10.201], [3.934, 6.487, 6.009], [3.082, 8.452, 9.373], [9.583, 1.3, 7.336], [5.411, 6.386, 5.315], [4.66, 1.943, 6.289], [0.157, 7.94, 5.067], [6.974, 6.236, 5.786], [1.406, 10.29, 11.634], [3.212, 1.998, 9.628], [7.375, 2.541, 10.854], [1.915, 0.639, 7.525], [9.534, 1.0, 5.733], [1.792, 3.168, 7.654], [2.84, 7.321, 5.15], [8.152, 7.243, 8.348], [7.395, 0.229, 7.951], [2.162, 9.77, 5.264], [4.149, 7.168, 7.451], [7.429, 4.682, 5.468], [3.195, 5.057, 6.234], [1.643, 8.293, 5.647], [5.896, 2.883, 10.266], [4.868, 6.582, 9.926], [9.048, 9.944, 5.466], [7.467, 2.858, 7.381], [9.704, 7.55, 11.175], [4.03, 4.184, 11.425], [4.689, 0.543, 13.514], [4.41, 3.12, 7.378], [1.981, 0.748, 5.88], [4.625, 1.864, 10.448], [0.694, 1.483, 9.692], [5.565, 8.924, 8.527], [4.49, 1.718, 12.162], [7.337, 3.072, 5.773], [9.196, 7.953, 7.32], [1.437, 8.235, 7.244], [0.422, 0.02, 10.41], [6.175, 0.16, 13.886], [0.353, 9.338, 19.144], [2.054, 0.776, 22.505], [0.301, 7.174, 22.929], [4.874, 3.73, 14.295], [2.057, 10.023, 20.92], [7.297, 0.836, 19.203], [5.554, 10.03, 20.917], [9.053, 0.777, 22.503], [5.554, 7.503, 21.118], [8.921, 10.011, 18.834], [5.554, 0.78, 22.501], [7.125, 8.842, 19.156], [8.112, 8.244, 15.41], [5.554, 2.253, 21.111], [7.574, 2.206, 17.76], [7.305, 8.617, 21.401], [7.304, 4.734, 22.874], [5.553, 6.029, 22.506], [0.305, 3.362, 21.403], [3.805, 4.734, 22.877], [0.626, 3.548, 19.146], [7.109, 8.001, 17.247], [9.711, 3.825, 12.377], [10.247, 9.585, 16.063], [3.988, 6.12, 19.008], [1.562, 1.093, 17.472], [0.463, 6.558, 15.87], [0.304, 4.732, 22.874], [9.054, 7.498, 21.108], [4.456, 6.453, 13.658], [7.307, 7.177, 22.928], [5.79, 1.425, 17.211], [7.305, 3.366, 21.4], [2.054, 7.495, 21.115], [3.415, 6.258, 16.138], [3.803, 8.615, 21.405], [0.361, 2.746, 17.301], [7.304, 9.984, 22.876], [0.302, 9.982, 22.871], [7.074, 3.614, 19.058], [2.054, 2.245, 21.113], [3.83, 0.927, 19.093], [3.731, 8.866, 19.252], [3.802, 7.175, 22.933], [5.364, 4.666, 18.663], [9.055, 2.248, 21.113], [9.047, 7.97, 17.933], [3.753, 3.632, 19.236], [2.182, 4.886, 18.848], [3.803, 3.366, 21.402], [3.819, 7.567, 17.657], [5.832, 6.45, 17.283], [2.272, 10.298, 18.88], [2.053, 6.026, 22.506], [5.553, 4.781, 20.919], [3.803, 1.925, 22.929], [3.805, 9.984, 22.878], [5.139, 5.47, 15.227], [7.303, 1.927, 22.926], [9.051, 10.026, 20.918], [5.32, 9.002, 17.227], [5.484, 10.464, 18.75], [9.055, 4.775, 20.917], [0.304, 1.924, 22.932], [0.532, 1.89, 15.386], [0.435, 7.849, 17.264], [9.46, 1.393, 18.036], [9.054, 6.028, 22.5], [8.98, 3.768, 16.763], [0.305, 8.612, 21.4], [2.056, 4.774, 20.921], [7.229, 2.729, 15.541], [3.785, 3.305, 12.923], [8.772, 10.47, 14.292], [1.835, 5.537, 15.58], [1.736, 6.808, 18.329], [7.562, 10.496, 12.902], [7.958, 10.18, 16.79], [7.256, 5.238, 15.415], [5.084, 3.941, 16.785], [2.261, 2.639, 13.393], [2.153, 9.161, 16.97], [8.741, 9.64, 15.537], [2.202, 9.483, 12.919], [9.14, 4.097, 14.303], [1.29, 0.121, 15.976], [3.872, 9.817, 12.974], [1.699, 4.264, 16.861], [2.063, 7.85, 13.425], [8.146, 4.003, 15.444], [5.258, 2.433, 15.735], [4.193, 1.335, 14.85], [1.544, 0.111, 14.201]]}, "structure_after_r2SCAN": {"cell_angstrom": [10.5, 10.5, 28.0], "elements": "O O O O Si O O Si O Si O Si O O O O O Si Si O O Si Si Si O Si O O O Si O O O Si Si O O O Si O Si O O Si O Si O O Si O O O O O Si O O O O O O Si O Si Si O O O Si O O Si O O Hf O O O O O Hf O Hf Hf O O O Hf Hf O Hf Hf O O Hf Hf O O O O O O O O O Hf O O Hf Hf O O O O O O O Hf O O O Hf Hf Hf O Hf Hf O O O Hf O O O Hf O O O Hf O Hf O Hf O O Al O Al O Al O O O O O P Al O Al O O O P Al O O", "tags": "1110101011001110101010100111111101010000011100000000000110011100111100011122121222121121222221111111221212212122121121211121112222122112211121221111111111111111111111", "positions_angstrom": [[2.63, 6.417, 11.287], [7.779, 8.338, 9.48], [10.138, 2.247, 12.578], [5.884, 2.443, 5.339], [0.831, 1.978, 13.624], [0.564, 1.267, 5.254], [7.259, 1.73, 11.942], [8.22, 1.629, 8.139], [8.958, 6.089, 9.173], [3.678, 5.536, 10.38], [4.979, 0.571, 7.105], [3.121, 4.092, 7.522], [7.49, 9.17, 12.008], [0.626, 9.501, 9.271], [0.929, 6.908, 9.372], [8.508, 2.124, 5.1], [9.245, 10.339, 10.656], [9.2, 8.319, 5.717], [1.544, 8.292, 8.82], [8.0, 7.351, 5.111], [5.348, 0.548, 9.821], [5.835, 0.018, 8.358], [8.514, 8.87, 10.83], [1.862, 1.843, 8.617], [3.276, 1.653, 5.471], [4.443, 7.832, 8.865], [8.314, 2.174, 9.632], [3.189, 4.905, 8.948], [-0.001, 5.243, 11.198], [2.596, 6.737, 12.869], [7.832, 4.136, 11.259], [1.885, 5.547, 13.765], [7.012, 6.582, 7.388], [10.142, 6.484, 10.228], [3.934, 6.487, 6.009], [3.056, 8.532, 9.348], [9.583, 1.3, 7.336], [5.411, 6.386, 5.315], [4.66, 1.943, 6.289], [0.157, 7.94, 5.067], [6.974, 6.236, 5.786], [1.246, 10.549, 11.591], [3.169, 1.968, 9.623], [7.236, 2.732, 10.71], [1.915, 0.639, 7.525], [9.534, 1.0, 5.733], [1.792, 3.168, 7.654], [2.84, 7.321, 5.15], [8.152, 7.243, 8.348], [7.395, 0.229, 7.951], [2.162, 9.77, 5.264], [4.149, 7.168, 7.451], [7.429, 4.682, 5.468], [3.195, 5.057, 6.234], [1.643, 8.293, 5.647], [5.753, 2.971, 10.098], [4.818, 6.651, 9.932], [9.048, 9.944, 5.466], [7.467, 2.858, 7.381], [9.617, 7.713, 11.174], [4.001, 4.34, 11.403], [4.513, 0.713, 13.461], [4.41, 3.12, 7.378], [1.981, 0.748, 5.88], [4.589, 1.867, 10.38], [0.607, 1.597, 9.608], [5.539, 8.944, 8.514], [4.379, 1.814, 12.079], [7.337, 3.072, 5.773], [9.196, 7.953, 7.32], [1.437, 8.235, 7.244], [0.302, 0.155, 10.324], [5.983, 0.247, 13.775], [-0.075, 9.842, 18.956], [1.615, 1.349, 22.283], [-0.137, 7.747, 22.707], [4.572, 4.088, 14.182], [1.619, 10.596, 20.699], [6.901, 1.358, 19.015], [5.116, 10.603, 20.695], [8.614, 1.35, 22.281], [5.116, 8.076, 20.896], [8.512, 10.532, 18.606], [5.115, 1.353, 22.28], [6.696, 9.377, 18.933], [7.794, 8.7, 15.233], [5.115, 2.826, 20.89], [7.174, 2.75, 17.611], [6.867, 9.19, 21.179], [6.866, 5.307, 22.652], [5.115, 6.602, 22.284], [-0.133, 3.935, 21.181], [3.367, 5.306, 22.656], [0.197, 4.06, 18.918], [6.704, 8.499, 17.027], [9.447, 4.046, 12.259], [9.846, 10.096, 16.006], [3.559, 6.659, 18.763], [1.139, 1.584, 17.318], [0.12, 7.084, 15.637], [-0.134, 5.305, 22.652], [8.616, 8.071, 20.886], [4.144, 6.792, 13.466], [6.869, 7.75, 22.706], [5.424, 1.91, 17.045], [6.866, 3.939, 21.178], [1.616, 8.068, 20.893], [3.044, 6.744, 15.94], [3.364, 9.188, 21.183], [-0.023, 3.241, 17.08], [6.866, 10.557, 22.654], [-0.136, 10.555, 22.65], [6.665, 4.164, 18.898], [1.616, 2.818, 20.891], [3.42, 1.433, 18.856], [3.32, 9.377, 19.046], [3.364, 7.748, 22.711], [4.96, 5.228, 18.469], [8.617, 2.821, 20.892], [8.615, 8.43, 17.766], [3.341, 4.18, 19.032], [1.764, 5.403, 18.629], [3.365, 3.939, 21.181], [3.386, 8.105, 17.413], [5.483, 6.917, 17.078], [1.866, 10.798, 18.687], [1.615, 6.599, 22.284], [5.115, 5.354, 20.697], [3.365, 2.498, 22.707], [3.367, 10.556, 22.656], [4.786, 5.88, 15.051], [6.865, 2.5, 22.705], [8.613, 10.599, 20.696], [4.904, 9.491, 17.008], [5.082, 10.975, 18.536], [8.617, 5.348, 20.695], [-0.134, 2.496, 22.71], [0.269, 2.303, 15.168], [-0.01, 8.308, 17.078], [9.047, 1.904, 17.808], [8.615, 6.601, 22.278], [8.601, 4.294, 16.588], [-0.133, 9.184, 21.178], [1.618, 5.347, 20.7], [6.884, 3.171, 15.386], [3.644, 3.41, 12.806], [8.542, 10.892, 14.114], [1.473, 6.028, 15.373], [1.287, 7.305, 18.152], [7.349, 10.722, 12.74], [7.533, 10.659, 16.568], [6.901, 5.68, 15.164], [4.736, 4.394, 16.64], [2.06, 2.849, 13.166], [1.752, 9.631, 16.8], [8.382, 10.107, 15.371], [1.946, 9.719, 12.893], [8.792, 4.449, 14.125], [0.896, 0.584, 15.844], [3.609, 9.99, 13.086], [1.29, 4.769, 16.658], [1.726, 8.051, 13.172], [7.784, 4.45, 15.251], [4.939, 2.887, 15.575], [4.033, 1.672, 14.676], [1.241, 0.404, 14.112]]}, "run_times": ["melt and quench of 2 cells with the learned potential PET-MAD, 64 runs (166 atoms): 2,057 to 5,194 s each on 4 vCPUs (AMD EPYC, Intel Xeon).", "r²SCAN relaxation, 127 runs (166 atoms): 99 to 726 s each on 16 vCPUs (AMD EPYC, Intel Xeon).", "HSE06 single point, 4 runs (166 atoms): 439 to 823 s each on 16 vCPUs (AMD EPYC, Intel Xeon)."]}